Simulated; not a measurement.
{"formula": "C20H28N6O6S2", "space_group": "P-1", "property": "Bader charges", "method": {"name": "r²SCAN+rVV10, with Bader's analysis of the density", "program": "our DFT code", "known_error": "In our tests on over 100 crystals, our DFT code's and VASP's mean charges of an element differed by 0.01 e in the median, and by about 0.3 e at most, in perchlorates, where our DFT code's match a calculation with all the electrons."}, "notes": ["Sites are numbered by element in the order of the structure's list, and are given only where an element's atoms differ by 0.05 e or more.", "A Bader charge is not an oxidation state: in a salt it's usually smaller, and in an alloy it also counts how the atoms share the space.", "Our own script averages the atoms' charges, and gives any maximum of the density on a bond between two like atoms of a non-metal or metalloid to those atoms.", "The remaining notes are on the crystal's structure and ground state.", "In a crystal of molecules, the gap in r²SCAN+rVV10 was typically 35 to 45% narrower than by G₀W₀ in our tests."], "structure": {"cell": {"a": 7.174, "b": 7.343, "c": 12.909, "alpha": 89.42, "beta": 76.32, "gamma": 62.42}, "sites": [["C", "2i", 0.0322, 0.2475, 0.3933], ["C", "2i", 0.2381, 0.5619, 0.9675], ["C", "2i", 0.283, 0.0388, 0.8299], ["C", "2i", 0.2898, 0.0285, 0.0249], ["C", "2i", 0.3012, 0.5332, 0.8576], ["C", "2i", 0.3276, 0.56, 0.1406], ["C", "2i", 0.3898, 0.5298, 0.0275], ["C", "2i", 0.3943, 0.0182, 0.9175], ["C", "2i", 0.3929, 0.0109, 0.1059], ["C", "2i", 0.4786, 0.5317, 0.196], ["H", "2i", -0.011, 0.4652, 0.6062], ["H", "2i", -0.006, 1.0172, 0.6135], ["H", "2i", 0.07, 0.6104, 1.01], ["H", "2i", 0.1189, 0.0583, 0.8617], ["H", "2i", 0.1248, 0.0493, 0.0455], ["H", "2i", 0.1595, 0.6096, 0.1835], ["H", "2i", 0.1843, 0.5574, 0.8118], ["H", "2i", 0.2283, 0.4709, 0.6084], ["H", "2i", 0.2288, 0.7862, 0.6162], ["H", "2i", 0.2719, 0.1712, 0.7868], ["H", "2i", 0.3208, -0.0041, 0.3938], ["H", "2i", 0.3187, 0.2344, 0.4], ["H", "2i", 0.3074, 0.0182, 0.1885], ["H", "2i", 0.3734, 0.9021, 0.7706], ["O", "2i", 0.1584, 0.6922, 0.3679], ["O", "2i", 0.483, 0.3793, 0.3789], ["O", "2i", 0.4938, 0.7047, 0.3651], ["N", "2i", 0.0685, 0.5485, 0.6089], ["N", "2i", 0.0695, 0.8615, 0.6154], ["N", "2i", 0.2354, 0.153, 0.4035], ["S", "2i", 0.3967, 0.581, 0.3376]], "relaxed_in": "r²SCAN+rVV10", "starting_structure": "a measured one from the Crystallography Open Database"}, "values": {"mean_charges_e": {"C": 0.15, "H": 0.24, "O": -1.41, "N": -1.34, "S": 3.39}, "charges_of_unlike_sites_e": {"C1": 1.85, "C2": -0.02, "C3": -0.02, "C4": -0.05, "C5": -0.02, "C6": 0.0, "C7": 0.02, "C8": -0.01, "C9": -0.05, "C10": -0.2, "H1": 0.5, "H2": 0.51, "H3": 0.06, "H4": 0.0, "H5": 0.02, "H6": 0.08, "H7": 0.07, "H8": 0.5, "H9": 0.51, "H10": 0.03, "H11": 0.5, "H12": 0.5, "H13": 0.03, "H14": 0.04}, "mean_basin_volumes_Å3": {"C": 10.1, "H": 5.1, "O": 16.8, "N": 17.3, "S": 5.1}}, "ground_state": {"method": "r²SCAN+rVV10", "program": "our DFT code", "energy_above_hull_meV_per_atom": 130, "magnetic_order": "none"}, "notes_on_the_results": {"notes": ["The basins leave out 4% of the cell, where the density is under 0.001 electrons per bohr³."]}, "run_times": {"this_property": ["Our DFT code, r²SCAN+rVV10 single point with Bader charges (62 atoms, 80 k-points): 38 s on 16 vCPUs (AMD EPYC)."]}}